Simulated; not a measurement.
{"formula": "Na3US4", "space_group": "P2/c", "property": "altermagnetism and spin splitting", "method": {"name": "r²SCAN", "program": "dft", "known_error": "Its classing of a given order agreed with a second analysis for all 137 antiferromagnets in our tests, so it is as sure as the calculated order and structure."}, "notes": ["The values leave out spin–orbit coupling.", "The remaining notes are on the crystal's structure and ground state.", "A partly filled 5f shell has several states in r²SCAN, and a calculation can end in one that is up to 0.1 eV per atom above the lowest, with another gap and another ranking of the magnetic orders.", "The moments on uranium are the spins alone, without the orbital moment, which opposes the spin and is usually as large or larger. The real moments on uranium, and their order, may be quite different, or they may vanish.", "r²SCAN puts the filled 5f levels of uranium too high and the empty ones too low, so the real gap may be much wider than r²SCAN's.", "With spin–orbit coupling a gap in r²SCAN is usually too narrow, so it needn't be nearer the real one than the gap without.", "r²SCAN can choose the wrong magnetic order, or give one to a crystal that really has none."], "values": {"is_altermagnet": false, "largest_spin_moment_within_a_sphere_μB": 1.19}, "structure": {"cell": {"a": 6.974, "b": 8.058, "c": 6.914, "beta": 110.09}, "sites": [["Na", "2e", 0, 0.1101, 0.25], ["Na", "2e", 0, 0.6305, 0.25], ["Na", "2f", 0.5, 0.8805, 0.25], ["U", "2f", 0.5, 0.3642, 0.25], ["S", "4g", 0.2621, 0.1463, 0.0243], ["S", "4g", 0.2816, 0.3938, 0.4987]], "relaxed_in": "r²SCAN", "starting_structure": "a calculated one from the Alexandria database"}, "ground_state": {"method": "r²SCAN", "program": "dft", "energy_above_hull_meV_per_atom": 0, "magnetic_order": "antiferromagnetic"}, "notes_on_the_results": {"notes": ["In the calculated order, spins are opposed in all of the U–U pairs at 4.09 Å. The real crystal's pattern can be another.", "It isn't an altermagnet, since a translation takes one spin's atoms to the other's, which makes the two spins' bands the same at every k-point. None of the orders that were searched is one."]}}